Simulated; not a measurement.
{"formula": "AgGaSe2", "space_group": "I-42d", "property": "the elastic constants, and the bulk, shear and Young's moduli, in HSE06+D3", "method": {"name": "small strains in HSE06, starting from the crystal as relaxed in HSE06+D3", "program": "dft", "run_in": "HSE06+D3", "in_general": "The crystal is relaxed in HSE06, with D3 dispersion if its ground state is in HSE06+D3 or has layers, chains or molecules, and strained slightly along each independent direction, in its magnetic order. Each cell's atoms are relaxed on a coarse k-mesh, and r²SCAN's change of stress on a fine one corrects for that, except in magnetic, correlated or nearly gapless insulators. The moduli are Hill's means at 0 K. The DFT code relaxes the crystal and each strained cell's atoms, and gives the stresses. Our own scripts combine them and fit the constants."}, "structure": {"cell": {"a": 5.946, "c": 10.843}, "sites": [["Ag", "4a", 0, 0, 0], ["Ga", "4b", 0, 0, 0.5], ["Se", "8d", 0.2813, 0.25, 0.125]], "relaxed_in": "HSE06+D3", "starting_structure": "a measured one from the Crystallography Open Database"}, "values": {"bulk_modulus_in_HSE06+D3_in_GPa": null, "shear_modulus_in_HSE06+D3_in_GPa": null, "Young's_modulus_in_HSE06+D3_in_GPa": null}, "notes_on_the_results": {"notes": ["There are no elastic constants in HSE06+D3. The strained cells are first relaxed in r²SCAN+rVV10, from the hybrid's structure. There a strain of about 1% moves atoms by up to 0.21 Å, too far for the stresses to be taken as linear in it. So in that functional, and at that lattice, the crystal is very soft along that motion, or unstable."]}, "run_times": {"this_calculation": ["r²SCAN+rVV10 relaxation in a fixed cell for the elastic constants, 5 runs (8 atoms, 245 k-points): from 34 s (2 steps) to 3.7 min (10 steps) on 16 vCPUs (AMD EPYC), summing to 7.6 min."]}}